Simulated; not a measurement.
{"formula": "NiAgSn2", "space_group": "P-3m1", "property": "Bader charges", "method": {"name": "r²SCAN, with Bader's analysis of the density", "program": "our DFT code", "known_error": "In our tests on over 100 crystals, our DFT code's and VASP's mean charges of an element differed by 0.01 e in the median, and by about 0.3 e at most, in perchlorates, where our DFT code's match a calculation with all the electrons."}, "notes": ["A Bader charge is not an oxidation state: in a salt it's usually smaller, and in an alloy it also counts how the atoms share the space.", "Our own script averages the atoms' charges, and gives any maximum of the density on a bond between two like atoms of a non-metal or metalloid to those atoms.", "Electrons between the atoms, as in an electride, count as an atom's unless the density has a maximum there.", "The values leave out spin–orbit coupling.", "The remaining notes are on the crystal's structure and ground state.", "r²SCAN puts grey tin, the reference for Sn, about 0.1 eV per atom too far below white tin, the metal (against the real difference in Mehl et al., arXiv:2010.07168). So a metal's formation energy can be about 0.1 eV too high for each Sn atom, as our fit to measured intermetallics also finds, with a wide scatter. That changes its energy above the hull only where elemental Sn is a competing phase."], "values": {"mean_charges_e": {"Ni": -0.45, "Ag": -0.26, "Sn": 0.36}, "mean_basin_volumes_Å3": {"Ni": 14.3, "Ag": 20.7, "Sn": 22.1}}, "structure": {"cell": {"a": 4.106, "c": 5.429}, "sites": [["Ni", "1a", 0, 0, 0], ["Ag", "1b", 0, 0, 0.5], ["Sn", "2d", "1/3", "2/3", 0.1992]], "relaxed_in": "r²SCAN", "starting_structure": "a calculated one, made by putting other elements into a structure from the Materials Project or the Crystallography Open Database and relaxing it with the learned potential PET-OMat"}, "ground_state": {"method": "r²SCAN", "program": "our DFT code", "energy_above_hull_meV_per_atom": 41, "magnetic_order": "none"}, "run_times": {"this_property": ["Our DFT code, r²SCAN single point with Bader charges (4 atoms, 3,072 k-points): 29 s on 4 vCPUs (AMD EPYC)."]}}